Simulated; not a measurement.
{"formula": "SrHgO2", "space_group": "R-3m", "property": "Seebeck coefficient against doping and temperature", "of": {"carriers": "holes"}, "method": {"name": "Boltzmann equation at a constant relaxation time, on HSE06's bands with spin–orbit coupling, as our own script fitted them to its levels and r²SCAN's", "program": "The DFT code and BoltzTraP2 26.3.1", "known_error": "In our only tests with gaps over 1 eV in r²SCAN, on three oxides and TiCoSb, whose gaps reach 2.2 eV, it fell short of all 14 measured coefficients, typically by a third."}, "notes": ["BoltzTraP2 interpolated the bands from 310 k-points that symmetry leaves distinct, and misses further points near the edges by about 1 meV.", "Each mass is that of one parabolic band with as many holes and the same conductivity or Seebeck coefficient.", "The values without an axis are for grains of all orientations side by side.", "While one sign of carrier conducts, the coefficient depends on how the relaxation time changes with energy, and not on its length. The second set of values has scattering in proportion to the density of states, which in doped crystals missed measurements by more, nearly always falling short, and sometimes had the wrong sign.", "Doping only moves the Fermi level in the static crystal's bands, which is crude at 10²¹ per cm³. Phonon drag and polarons are left out, and whether the crystal can be so doped or so heated isn't calculated.", "The remaining notes are on the crystal's structure and ground state.", "A measured crystal that otherwise matches it is reported with a distortion to a lower symmetry, which the calculated one lacks.", "The gap in r²SCAN is typically 20 to 30% too narrow, by our tests."], "caution": "Some of these results are doubtful; see the notes after them.", "structure": {"cell": {"a": 3.834, "c": 19.059}, "sites": [["Sr", "3a", 0, 0, 0], ["Hg", "3b", 0, 0, 0.5], ["O", "6c", 0, 0, 0.3969]], "relaxed_in": "r²SCAN", "starting_structure": "a measured one from the Crystallography Open Database"}, "values": {"net_doping_per_cm3": [1e+18, 1e+19, 1e+20, 1e+21], "seebeck_coefficient_microvolt_per_K": {"300 K": [578, 382, 206, 107], "600 K": [738, 540, 349, 191], "900 K": [824, 626, 430, 247]}, "seebeck_coefficient_with_scattering_by_density_of_states_microvolt_per_K": {"300 K": [486, 291, 118, 25], "600 K": [609, 411, 221, 74], "900 K": [694, 496, 301, 130]}, "seebeck_coefficient_by_axis_microvolt_per_K": {"a": {"300 K": [564, 369, 196, 112], "600 K": [736, 538, 348, 194], "900 K": [824, 626, 430, 247]}, "c": {"300 K": [586, 390, 212, 104], "600 K": [739, 542, 350, 190], "900 K": [824, 626, 430, 246]}}, "conductivity_over_relaxation_time_1e18_per_ohm_m_s": {"300 K": [0.018, 0.18, 1.7, 15], "600 K": [0.015, 0.15, 1.5, 14], "900 K": [0.013, 0.13, 1.3, 12]}, "conductivity_over_relaxation_time_by_axis_1e18_per_ohm_m_s": {"a": {"300 K": [0.01, 0.1, 0.93, 7.8], "600 K": [0.0081, 0.081, 0.8, 7.3], "900 K": [0.0068, 0.068, 0.67, 6.4]}, "c": {"300 K": [0.033, 0.33, 3.2, 30], "600 K": [0.029, 0.29, 2.9, 26], "900 K": [0.024, 0.24, 2.4, 23]}}, "fermi_level_below_the_valence_band_top_eV": {"300 K": [-0.1, -0.04, 0.03, 0.15], "600 K": [-0.28, -0.16, -0.04, 0.11], "900 K": [-0.5, -0.33, -0.15, 0.05]}, "conductivity_mass_in_electron_masses": {"300 K": [1.6, 1.6, 1.7, 1.9], "600 K": [1.9, 1.9, 1.9, 2.1], "900 K": [2.2, 2.2, 2.2, 2.4]}, "seebeck_mass_in_electron_masses": {"300 K": [1.9, 1.9, 2.2, 3.9], "600 K": [3.3, 3.3, 3.5, 4.5], "900 K": [4.3, 4.3, 4.4, 4.8]}, "highest_power_factor_over_relaxation_time_1e10_W_per_m_K2_s": {"300 K": 17, "600 K": 50, "900 K": 72}, "doping_at_that_power_factor_per_cm3": {"300 K": 1e+21, "600 K": 1e+21, "900 K": 1e+21}, "seebeck_coefficient_at_that_power_factor_microvolt_per_K": {"300 K": 107, "600 K": 191, "900 K": 247}, "gap_of_these_bands_eV": 3.96}, "ground_state": {"method": "r²SCAN", "program": "dft", "energy_above_hull_meV_per_atom": 0, "magnetic_order": "none"}, "notes_on_the_results": {"notes": ["The bands are r²SCAN's, corrected by a fit to HSE06's own levels at 58 k-points. Near the edges the fit misses a point that is left out of it by about 2 meV, on average.", "The bands have a gap of 3.96 eV, against a gap of 2.82 eV in r²SCAN with spin–orbit coupling.", "Within 0.3 eV of their top, the valence bands have maxima at the zone-boundary point k = (0, 0, 1.5) (one valley) and at the zone-boundary point k = (0, 0, 1.5) (one valley, 0.12 eV lower). Here k is in the reciprocal axes of the conventional cell. Valleys with a barrier of under 15 meV between them count as one.", "The highest power factor is sought among the dopings of 10¹⁷ to 10²¹ per cm³ that give the coefficient the carriers' own sign, and leave the Fermi level within 0.5 eV of the gap. At 300, 600 and 900 K it is still rising at one of those limits.", "The remaining notes are on the crystal's structure and ground state.", "The crystal's relaxation began in space group P3_221 with 12 atoms in the primitive cell, and ended within 0.03 Å of the higher symmetry of space group R-3m."]}, "run_times": {"this_property": ["r²SCAN+SOC single point with band energies, 5 runs (4 atoms, 108 k-points): from 7 s (bands at 10 k-points) to 17 s (bands at 67 k-points) on 4 vCPUs (Intel Xeon), summing to 63 s.", "r²SCAN+SOC single point with band energies (4 atoms, 108 k-points, bands at 133 k-points): 15 s on 16 vCPUs (Intel Xeon).", "Gaussian-process model of a hybrid's correction to the bands, 3 runs: 2 s each on 4 vCPUs (AMD EPYC), summing to 6 s.", "HSE06+SOC single point with band energies, 2 runs (4 atoms, 64 k-points, light settings): 20 s (bands at 20 k-points) and 24 s (bands at 28 k-points) on 16 vCPUs (AMD EPYC).", "BoltzTraP2, band interpolation and Boltzmann transport (4 atoms, 5 bands, 310 irreducible k-points): 9 s on 4 vCPUs (AMD EPYC).", "BoltzTraP2, band interpolation and search for valleys (4 atoms, 5 bands, 310 irreducible k-points): 6 s on 4 vCPUs (AMD EPYC).", "Together these used 21 vCPU-minutes."]}}